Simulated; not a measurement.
{"material": "amorphous SiO₂/largely crystalline HfO₂ with an oxide layer of 50% La and 50% Na, at 10.9×10¹⁴ cations/cm²", "family": "thinner and thicker dipole layers between amorphous silica and largely crystalline hafnia", "design": {"dopant": "Na", "codopant": "La", "share": 50, "cations": 12}, "added_cations_1e14_per_cm2": {"La": 5.44, "Na": 5.44}, "method": "Learned potentials made this structure. NEP89 quenched the two films, and PET-MAD relaxed them, and then, with every mass set to 25 u, melted the middle of the stack at 5000 K, held it at 3200 K for 4.5 ps, cooled it to 1400 K in 9 ps and then to 100 K, and relaxed it. r²SCAN at 500 eV (PAW, Γ point, dipole correction) then relaxed it for up to 12 steps, towards 0.12 eV/Å. Atoms tagged 0 stayed where the potentials put them, and those tagged 2 moved as one body. The undoped stacks' and crystalline oxides' values were calculated beforehand in the DFT code, with the same PAW files. A threshold shift is the vacuum step of a blank, which is the same stack with a layer of HfO₂, less this stack's. The blank's layer has as many cations as this one. What HSE06 adds to the blank is taken from a blank with eight. No cell was tested for whether bonds still join the silica to the hafnia.", "check_against_measurements": "At this dose the method failed its check. With La, Al and Y, mean shifts from the blank were 0.37 V off, where predicting no shift gives 0.29, though the three came out in the measured order. From the stack with no layer, which wasn't the check's zero, they were 0.20 V off. The measured values were interpolated or scaled from other doses, and the other elements and quantities are unchecked at this one. Measured with La alone, in other stacks: −55 mV for each 10¹⁴/cm² (Suarez-Segovia et al., IEEE Electron Device Letters), and −0.35 V from a cap of unknown dose (Sato et al., VLSI Symposium 2008). No measured shift was compared for Na.", "limits": "There is no silicon channel, gate metal or fixed charge, and the layer was put at the interface by hand. The potentials have no explicit long-range electrostatics. PET-MAD's energies favour large dipoles more than r²SCAN's do, so it probably exaggerates differences between layers. The slab's free faces can set its gap. The melt's height is fixed by an assumed volume for each oxide, which the added thickness mostly repeats.", "note": "This is one small glass. Its step scatters from glass to glass by 0.6 to 1.2 V, depending on the layer, so only the mean of many is a prediction. A state's shares are as the DFT code divides it among the atoms, and another division would give other shares.", "zero_of_the_shifts": "The blank only adds HfO₂ to HfO₂, which should shift nothing, yet its vacuum step lies 0.41 ± 0.05 V from that of the stack with no layer, for an unknown cause. So the zero of these shifts is unsure by about that much, and those from the blank were mostly more negative than the measured ones.", "threshold_shift_of_all_cells_V": {"mean": -1.613, "standard_error": 0.081, "cells": 126, "mean_from_the_stack_with_no_layer": -1.198}, "r2SCAN": {"vacuum_step_hafnia_less_silica_eV": 0.412, "slab_gap_eV": 3.383, "highest_filled_state_shares": {"O": 0.94, "Si": 0.0, "Hf": 0.04, "La": 0.02, "Na": 0.0}, "lowest_empty_state_shares": {"O": 0.65, "Si": 0.31, "Hf": 0.0, "La": 0.02, "Na": 0.02}, "threshold_shift_V": -2.959, "largest_force_left_eV_per_angstrom": 0.107, "dopants": {"La": {"effective_coordination_number": 5.62, "oxygen_bond_angstrom": 2.419, "share_of_its_oxygens_on_Si": 0.64, "share_of_its_oxygens_on_Hf": 0.39}, "Na": {"effective_coordination_number": 4.0, "oxygen_bond_angstrom": 2.358, "share_of_its_oxygens_on_Si": 0.6, "share_of_its_oxygens_on_Hf": 0.4}}, "Si_O_Si_bridges": 38, "oxygens_on_one_Si": 19, "O_O_bonds": 0}, "structure_from_the_learned_potentials": {"cell_angstrom": [10.5, 10.5, 30.0], "elements": "O O Si O O O O Si Si O O Si O O O Si O O Si Si Si O O Si O O O Si O O Si Si O O O O O Si Si O O O Si Si O O Si O O Si O O O O O O O O O Si O Si Si O O O O Si Si O O Si Hf O O O Hf Hf O O O Hf O Hf O Hf Hf O O Hf Hf O O O O Hf O O O O Hf Hf O Hf Hf O O O O O O O O O Hf Hf Hf Hf O O O O O Hf O O Hf O O O O Hf O O O Hf Hf O O O Hf O O O La La Na O O La O O O La O Na Na O Na Na O O Na O La La O O", "tags": "100010111010110001101101111100110011101101010001000101011110010100001000112212121111212222222122211212122112112211121222122111111112122211221221111111111111111111111111", "positions_angstrom": [[9.62, 2.52, 10.671], [0.514, 7.755, 8.078], [7.578, 5.099, 6.116], [5.448, 2.96, 7.47], [8.181, 9.068, 9.646], [6.96, 9.418, 5.899], [9.107, 6.048, 12.808], [9.758, 2.611, 13.722], [2.62, 0.563, 9.493], [1.35, 4.02, 5.532], [1.673, 9.702, 12.993], [0.034, 3.964, 6.516], [1.289, 1.458, 9.642], [4.249, 8.869, 12.538], [3.249, 5.728, 5.762], [6.077, 6.374, 8.37], [7.47, 6.648, 5.542], [9.872, 6.246, 9.816], [10.218, 1.208, 10.105], [3.808, 7.034, 6.526], [5.048, 4.972, 10.812], [9.718, 2.69, 15.32], [5.039, 7.69, 5.697], [6.256, 5.601, 16.007], [1.223, 6.017, 12.334], [5.955, 0.967, 18.122], [6.282, 7.086, 15.287], [5.78, 9.34, 12.122], [6.71, 7.757, 7.803], [0.316, 5.029, 7.708], [6.854, 9.785, 9.389], [2.821, 9.304, 11.922], [4.504, 6.445, 7.9], [2.979, 3.756, 7.603], [4.737, 5.532, 16.592], [3.07, 0.076, 10.961], [0.101, 3.889, 13.116], [4.164, 3.02, 8.427], [0.001, 5.502, 13.444], [0.199, 1.295, 13.418], [4.05, 3.232, 5.279], [1.886, 5.895, 9.656], [5.555, 2.891, 5.864], [0.149, 10.322, 12.807], [9.461, 0.794, 8.71], [3.743, 1.508, 8.836], [9.966, 0.881, 7.181], [6.167, 0.082, 13.04], [0.534, 10.145, 6.868], [2.902, 4.169, 6.012], [2.411, 9.718, 8.607], [6.02, 6.058, 9.952], [6.595, 4.036, 5.352], [3.77, 5.81, 11.424], [0.008, 2.388, 6.904], [5.915, 4.291, 11.945], [5.298, 9.689, 16.273], [5.705, 9.738, 10.474], [2.254, 8.037, 11.077], [0.559, 6.25, 8.719], [9.084, 4.483, 5.95], [5.788, 0.74, 16.517], [1.488, 8.949, 7.522], [4.476, 3.873, 9.754], [8.576, 0.774, 6.37], [6.12, 1.372, 5.689], [6.996, 5.216, 7.651], [7.029, 0.372, 6.625], [2.294, 6.423, 11.165], [2.605, 8.134, 6.636], [6.599, 0.377, 8.249], [6.583, 7.89, 6.179], [1.714, 2.171, 19.095], [3.039, 0.472, 19.033], [6.592, 5.638, 24.713], [1.673, 0.39, 22.907], [4.469, 3.846, 20.576], [2.784, 9.137, 23.189], [5.88, 3.913, 19.016], [9.45, 3.889, 22.708], [5.588, 2.029, 20.632], [1.822, 5.633, 19.555], [8.436, 7.3, 19.099], [9.734, 3.929, 20.647], [4.15, 2.14, 24.677], [1.791, 9.128, 19.2], [0.198, 0.387, 24.294], [4.203, 0.391, 22.713], [9.399, 2.14, 24.668], [2.787, 2.14, 23.197], [8.034, 5.638, 23.185], [9.397, 5.643, 24.664], [6.594, 9.133, 24.713], [8.411, 4.126, 19.189], [1.341, 2.138, 24.721], [5.449, 0.384, 24.298], [4.201, 3.887, 22.713], [8.323, 9.073, 20.968], [3.221, 7.261, 19.082], [6.92, 3.886, 22.906], [4.581, 7.538, 20.543], [5.448, 7.385, 24.291], [0.667, 7.272, 18.99], [5.448, 3.886, 24.299], [8.036, 2.137, 23.19], [8.294, 5.689, 21.087], [3.074, 5.569, 21.102], [1.671, 3.888, 22.907], [5.549, 5.738, 20.727], [3.101, 9.12, 20.979], [9.448, 7.387, 22.702], [6.92, 0.386, 22.903], [0.387, 5.644, 20.985], [8.213, 9.159, 17.098], [7.202, 2.287, 19.223], [0.196, 3.888, 24.296], [7.363, 9.014, 18.979], [2.784, 5.64, 23.191], [1.34, 5.64, 24.715], [9.452, 0.392, 22.706], [5.882, 7.453, 18.759], [4.198, 7.385, 22.707], [6.593, 2.134, 24.717], [4.337, 0.464, 20.59], [8.32, 2.212, 21.023], [0.304, 2.142, 20.577], [9.709, 0.324, 20.606], [2.123, 8.918, 17.205], [0.371, 9.093, 20.816], [0.53, 4.157, 18.908], [8.287, 0.382, 19.18], [0.195, 7.387, 24.288], [5.614, 9.373, 20.293], [1.667, 7.388, 22.896], [4.15, 9.136, 24.663], [8.034, 9.137, 23.183], [7.042, 5.683, 19.307], [3.066, 2.177, 21.061], [6.918, 7.387, 22.896], [1.342, 9.135, 24.713], [9.748, 7.38, 20.631], [9.4, 9.138, 24.658], [4.149, 5.64, 24.668], [1.205, 2.036, 17.241], [9.165, 7.845, 11.356], [6.182, 2.425, 13.877], [8.129, 3.95, 11.297], [4.741, 1.772, 15.838], [6.87, 8.168, 12.342], [9.581, 0.758, 16.907], [0.444, 0.18, 18.917], [8.332, 2.41, 17.526], [10.307, 10.4, 11.169], [9.469, 4.31, 16.893], [6.626, 4.432, 14.964], [2.805, 0.55, 16.43], [4.368, 3.484, 17.227], [8.284, 2.529, 13.117], [6.793, 5.999, 13.246], [0.656, 4.015, 10.77], [9.582, 9.309, 13.449], [7.386, 5.559, 17.2], [0.245, 7.64, 16.564], [0.136, 5.836, 15.006], [4.222, 7.764, 16.901], [7.359, 9.088, 14.844], [7.16, 0.852, 15.601], [3.062, 3.885, 19.07]]}, "structure_after_r2SCAN": {"cell_angstrom": [10.5, 10.5, 30.0], "elements": "O O Si O O O O Si Si O O Si O O O Si O O Si Si Si O O Si O O O Si O O Si Si O O O O O Si Si O O O Si Si O O Si O O Si O O O O O O O O O Si O Si Si O O O O Si Si O O Si Hf O O O Hf Hf O O O Hf O Hf O Hf Hf O O Hf Hf O O O O Hf O O O O Hf Hf O Hf Hf O O O O O O O O O Hf Hf Hf Hf O O O O O Hf O O Hf O O O O Hf O O O Hf Hf O O O Hf O O O La La Na O O La O O O La O Na Na O Na Na O O Na O La La O O", "tags": "100010111010110001101101111100110011101101010001000101011110010100001000112212121111212222222122211212122112112211121222122111111112122211221221111111111111111111111111", "positions_angstrom": [[9.729, 2.618, 10.586], [0.514, 7.755, 8.078], [7.578, 5.099, 6.116], [5.448, 2.96, 7.47], [8.219, 9.054, 9.6], [6.96, 9.418, 5.899], [9.254, 6.116, 12.778], [10.15, 2.769, 13.633], [2.635, 0.564, 9.477], [1.35, 4.02, 5.532], [1.8, 9.656, 12.881], [0.034, 3.964, 6.516], [1.324, 1.497, 9.566], [4.444, 9.07, 12.588], [3.249, 5.728, 5.762], [6.077, 6.374, 8.37], [7.47, 6.648, 5.542], [9.885, 6.257, 9.818], [10.261, 1.264, 10.064], [3.808, 7.034, 6.526], [5.121, 4.949, 10.815], [10.306, 2.868, 15.211], [5.039, 7.69, 5.697], [6.755, 5.921, 16.037], [1.315, 6.337, 12.254], [6.489, 1.404, 18.165], [6.701, 7.373, 15.248], [5.991, 9.544, 12.241], [6.71, 7.757, 7.803], [0.316, 5.029, 7.708], [6.965, 9.917, 9.466], [3.028, 9.356, 11.878], [4.504, 6.445, 7.9], [2.979, 3.756, 7.603], [5.297, 5.906, 16.764], [3.15, 0.159, 10.937], [0.431, 4.053, 12.932], [4.164, 3.02, 8.427], [0.207, 5.643, 13.348], [0.536, 1.432, 13.205], [4.05, 3.232, 5.279], [1.932, 5.954, 9.609], [5.555, 2.891, 5.864], [0.349, 10.421, 12.721], [9.461, 0.794, 8.71], [3.743, 1.508, 8.836], [9.966, 0.881, 7.181], [6.396, 0.247, 13.195], [0.534, 10.145, 6.868], [2.902, 4.169, 6.012], [2.411, 9.718, 8.607], [6.02, 6.074, 9.947], [6.595, 4.036, 5.352], [3.796, 5.712, 11.419], [0.008, 2.388, 6.904], [6.059, 4.354, 11.936], [5.853, 9.988, 16.456], [5.91, 10.057, 10.629], [2.662, 8.089, 10.935], [0.559, 6.25, 8.719], [9.084, 4.483, 5.95], [6.277, 1.066, 16.592], [1.488, 8.949, 7.522], [4.519, 3.847, 9.762], [8.576, 0.774, 6.37], [6.12, 1.372, 5.689], [6.996, 5.216, 7.651], [7.029, 0.372, 6.625], [2.426, 6.504, 11.084], [2.605, 8.134, 6.636], [6.599, 0.377, 8.249], [6.583, 7.89, 6.179], [2.322, 2.622, 19.071], [3.641, 0.917, 18.967], [7.269, 6.082, 24.662], [2.35, 0.834, 22.856], [5.12, 4.282, 20.53], [3.461, 9.581, 23.138], [6.515, 4.326, 18.969], [10.126, 4.332, 22.657], [6.238, 2.473, 20.623], [2.46, 6.072, 19.547], [9.09, 7.709, 19.021], [10.369, 4.377, 20.599], [4.826, 2.584, 24.626], [2.408, 9.577, 19.192], [0.874, 0.83, 24.243], [4.88, 0.835, 22.662], [10.075, 2.584, 24.617], [3.464, 2.584, 23.147], [8.71, 6.081, 23.134], [10.073, 6.086, 24.613], [7.27, 9.577, 24.662], [9.05, 4.519, 19.123], [2.017, 2.582, 24.67], [6.125, 0.828, 24.247], [4.877, 4.331, 22.663], [8.959, 9.483, 20.906], [3.827, 7.726, 19.059], [7.596, 4.329, 22.855], [5.227, 7.954, 20.496], [6.124, 7.829, 24.24], [1.288, 7.695, 18.993], [6.124, 4.33, 24.248], [8.712, 2.581, 23.14], [8.957, 6.115, 21.015], [3.758, 6.036, 21.049], [2.347, 4.332, 22.856], [6.219, 6.16, 20.672], [3.76, 9.58, 20.931], [10.124, 7.83, 22.651], [7.597, 0.83, 22.852], [1.053, 6.074, 20.98], [8.847, 9.503, 17.048], [7.828, 2.709, 19.192], [0.872, 4.332, 24.245], [7.961, 9.401, 18.972], [3.46, 6.083, 23.14], [2.016, 6.084, 24.664], [10.128, 0.835, 22.655], [6.518, 7.858, 18.732], [4.875, 7.829, 22.656], [7.269, 2.578, 24.666], [4.983, 0.908, 20.517], [8.972, 2.634, 20.969], [0.938, 2.579, 20.544], [10.325, 0.764, 20.553], [2.59, 9.328, 17.182], [1.004, 9.535, 20.779], [1.162, 4.612, 18.895], [8.883, 0.786, 19.125], [0.872, 7.831, 24.237], [6.259, 9.8, 20.258], [2.343, 7.832, 22.845], [4.827, 9.58, 24.612], [8.71, 9.58, 23.132], [7.677, 6.089, 19.225], [3.715, 2.604, 21.005], [7.594, 7.831, 22.845], [2.018, 9.578, 24.662], [10.386, 7.799, 20.59], [10.076, 9.582, 24.608], [4.825, 6.084, 24.618], [1.689, 2.562, 17.23], [9.279, 7.922, 11.362], [6.533, 2.667, 13.927], [8.478, 4.224, 11.331], [5.183, 2.031, 15.88], [7.059, 8.342, 12.34], [10.124, 1.076, 16.897], [1.046, 0.623, 18.88], [8.878, 2.778, 17.443], [10.404, 10.454, 11.101], [10.188, 4.549, 16.839], [6.888, 4.704, 14.981], [3.241, 0.96, 16.467], [4.979, 3.816, 17.227], [8.639, 2.714, 13.134], [6.886, 6.194, 13.23], [1.096, 3.785, 10.678], [9.762, 9.488, 13.421], [8.01, 5.906, 17.094], [0.287, 8.109, 16.967], [0.424, 5.956, 14.897], [4.638, 8.088, 16.843], [7.778, 9.385, 14.906], [7.612, 1.17, 15.631], [3.686, 4.313, 19.045]]}, "run_times": ["melt and quench of 2 cells with the learned potential PET-MAD, 64 runs (168 atoms): 3,001 to 10,819 s each on 4 vCPUs (AMD EPYC, Intel Xeon).", "r²SCAN relaxation, 126 runs (168 atoms): 140 to 1,086 s each on 16 vCPUs (AMD EPYC, Intel Xeon).", "HSE06 single point, 4 runs (168 atoms): 629 to 934 s each on 16 vCPUs (AMD EPYC, Intel Xeon)."]}